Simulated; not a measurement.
{"title": "Selective deposition: a molecule's loss from a full layer of EtOH [ethanol] on amorphous Al₂O₃ with 7.2 OH per nm², by heat", "notation": "A star marks what is bound to the surface. Where an atom or a bond is called the face's, it may be the layer's.", "scope": "Only a few sorts of loss were searched, and “the by-product” is whatever leaves the layer. The molecule's going back as it came isn't among them. A step that takes a proton of the face's was tried only for a molecule with one nearby. No other isomer of what leaves was searched.", "series": [{"series": "Selective deposition: a molecule's loss from a layer of EtOH [ethanol] on each surface, by heat", "what_changes": "the surface"}, {"series": "Selective deposition: a molecule's loss from a layer of each inhibitor on amorphous Al₂O₃ with 7.2 OH per nm², by heat", "what_changes": "the inhibitor"}], "method": {"slab": "The slab was cut from a glass that the learned potential PET-MAD-S 1.6 quenched from the melt, and that r²SCAN+rVV10 relaxed to zero stress. Its lower part is held, and carries three split water molecules. That potential placed the water, and annealed the slab, and r²SCAN+rVV10 then chose among several forms. It carries a layer of C₂H₅O from EtOH, held by O–Al bonds, in place of some of the face's OH (EtOH + OH* → C₂H₅O* + H₂O), with 6 in the cell, or 5.4 per nm². Learned potentials proposed that packing, and it's full by our own criterion. For each sort of loss up to three molecules were tried, from the half that the potential finds better held (or the nearest pairs, for a disulfide), and the easiest is given. A weaker one may go sooner, and the last ones later. For this record DFT relaxed all but the 52 held atoms of the slab's 147 (Al₃₆C₁₂H₃₈O₆₁), in a periodic cell of 10.36 by 10.70 Å at 90° (1.11 nm²) that is 30 Å high.", "dft": "Plane-wave PAW DFT in our DFT code, with a cutoff of 540 eV (around which the plane waves fade out), the Γ point alone, Gaussian smearing of 0.01 eV and a dipole correction. Each gas is one molecule in a box, at the same cutoff. Structures were converged on r²SCAN+rVV10's own forces, to 0.03 eV/Å unless a doubt says otherwise, by our optimiser, in which a learned potential only chooses the next point. Each energy is then a single point with a search for lower electronic states, magnetic ones included. The values in HSE06-D3(BJ), optB88-vdW, rev-vdW-DF2 and ωB97M-V are such single points on r²SCAN+rVV10's structures, and not those methods' own minima or saddles. VASP 6.6.1 repeated r²SCAN+rVV10's single points, with its own PAW datasets and a cutoff of 600 eV.", "search_for_reactions": "The sorts of reaction were chosen by rule, from the molecule's groups and the face's sites. Each was searched with the potential PET-MAD (PET-MAD-S 1.6, learned from r²SCAN without spin), with D3(BJ) added, from many conformers at a few sites of each kind, by climbing from half-made bonds and by driving them. DFT followed the likeliest paths of the likeliest sorts, going by their tops and by how firmly their products are held. A product is its own path's, and a lower one may lie at another site. A saddle has a negative curvature in DFT, and was followed down on both sides. No barrier was searched for between the layer and a path's own start. A lower path, or another reaction altogether, may exist.", "warnings": "The optimiser's points go through the program's interface for dynamics, which can warn of a trajectory's energy whenever the search jumps to an unrelated structure. A real change of electronic state at a given structure shows against its single point, and is then listed as a doubt.", "states": "All of these are r²SCAN+rVV10's, unless a key names another method. An atom's number is its place in the cell, and a bonded neighbour is any atom within about 1.3 times the sum of the covalent radii, which at a saddle can be a mere contact. Energies count from the surface before the step, with any arriving gas far away. An imaginary wavenumber is from DFT's curvature along a direction that the optimiser's model gave, so its size is a lower limit. A slab's gap and edges are those of the whole thin slab at its k-points, surface states and underside included, so they aren't the material's own. Where a molecule has no bound empty level, its LUMO is a state of its box. The dipole is the whole cell's, and is positive where its positive end is on top. Lists of vibrations hold the other atoms still, and so can give a smaller imaginary one. Positions are those of the molecule and the atoms that hold it, with the vacuum along +z."}, "known_errors": ["This method's transition states missed our check against measurements: r²SCAN+rVV10 put 18 of 19, mostly of small molecules on silicon and metals, lower against the gas than experiments do, and was off by 0.38 eV on average (76% of their mean size, or 3.7 decades in a rate at 250 °C), and rev-vdW-DF2 by 0.30 eV (59%). A second check judged r²SCAN+rVV10's mean errors by pass marks that we fixed beforehand. Its measurements are mostly of small molecules, and its desorptions mostly of weakly bound ones, near 200 K. The 55 free-energy barriers to desorption from metals were 22% off, mostly too high, which passes, but is no better than guessing one value for all (rev-vdW-DF2 was 30% off, mostly too low, and misses). Without Au and Ag r²SCAN+rVV10's error is 32%, which would miss. The 31 on bare oxides and graphite were 18% off, which passes (rev-vdW-DF2 was 29% off, and misses). The 20 prefactors of desorption were 1.5 decades off, mostly too high, which only just passes, but is no better than guessing one value for all. The 16 free-energy barriers to a first reaction on metals were 26% off, mostly too low, which misses (rev-vdW-DF2 was 26% off, mostly too low, and misses). The 14 free-energy barriers to a layer's decomposition on metals were 51% off, mostly too high, which misses, and is no better than guessing one value for all (rev-vdW-DF2 was 50% off, and misses). The worst was four times too high, in a perfect layer that left its fragments no free site, and 3 more layers gave no value. The 10 chances that a precursor reacts at a collision were 4.2 decades off, too high in 8, which misses, and is no better than guessing one value for all (rev-vdW-DF2 was 4.0 decades off, too high in 8, and misses). About half of those references are our estimates from the dose that saturates a face, whereas the calculation is for its best site. The 12 chances that H₂ or CH₄ reacts at a collision with a metal were 1.6 decades off, too high in 12, which passes (rev-vdW-DF2 was 1.0 decades off, too high in 10, and passes). The 43 full layers' densities were 27% off, which misses. On metals the outcome was right for 42 of 43 molecules that react on heating, and 18 of 27 that leave whole, which misses. Another 5 of its slowest cases hadn't ended. No rate was checked for a precursor of Mo, Ru or Hf, on a native oxide, or for any precursor on a layer.", "Outside the rates, energies are electronic ones, extrapolated to no smearing, with no zero-point, thermal or entropy terms and no spin–orbit coupling. They hold for this slab and coverage, and the slab's size wasn't varied for this case.", "The layer is one small, perfect patch, and its neighbours' rearranging adds noise to every energy. A molecule beside a gap, a step or an earlier loss may go much sooner. One that has made further bonds to the face or to its neighbours, which this layer leaves out, may go much later.", "These are calculated steps on ideal slabs, and no forecast of whether or where a film grows, even where the methods agree. A rule that we built on such steps called 22 of 50 published cases of selective deposition rightly (44%), where always saying “no selectivity” gets 25.", "The Al₂O₃ slab isn't in its lowest form. The values here count from the slab as it was prepared, unless they say otherwise."], "doubts": ["This is one patch of 1.1 nm² of one glass, whose sites differ from each other and from other patches'.", "Some of these results are doubtful; see the notes after them."], "reactions": [{"sort": "leaving with a proton of the face's", "equation": "C₂H₅O* + H* → EtOH", "reacting_bonds": {"where_the_path's_search_began": "with the proton of an OH bonded to two Al, for the first molecule that was tried", "bonds_to_form": ["H99–O126"], "bonds_to_break": ["O83–H99"], "bonds_free_to_break_or_stay": ["O126–Al72"]}, "outcome": "One saddle was found on the path.", "values": [{"quantity": "energy of the highest saddle, from the surface before it", "eV": {"r²SCAN+rVV10": 0.31, "HSE06-D3(BJ)": 0.34, "optB88-vdW": 0.26, "rev-vdW-DF2": 0.24, "ωB97M-V": 0.38, "r²SCAN+rVV10 in VASP": 0.3}, "agreement": "The slab's 5 methods with dispersion agree on the sign, and span 0.14 eV, or 45% of r²SCAN+rVV10's value."}, {"quantity": "reaction energy with all the products on the surface, from the surface before it", "eV": {"r²SCAN+rVV10": 0.05, "HSE06-D3(BJ)": 0.13, "optB88-vdW": 0.0, "rev-vdW-DF2": 0.02, "ωB97M-V": 0.0, "r²SCAN+rVV10 in VASP": 0.06}, "agreement": "The slab's 5 methods with dispersion span 0.13 eV, about a value near zero."}, {"quantity": "reaction energy with the by-product in the gas, from the surface before it", "eV": {"r²SCAN+rVV10": 0.92, "HSE06-D3(BJ)": 0.94, "optB88-vdW": 0.88, "rev-vdW-DF2": 0.75, "ωB97M-V": 0.9, "r²SCAN+rVV10 in VASP": 0.95}, "agreement": "The slab's 5 methods with dispersion agree on the sign, and span 0.19 eV, or 21% of r²SCAN+rVV10's value."}, {"quantity": "desorption energy of the by-product, which includes the surface's relaxation afterwards, with no barrier searched for", "eV": {"r²SCAN+rVV10": 0.87, "HSE06-D3(BJ)": 0.81, "optB88-vdW": 0.88, "rev-vdW-DF2": 0.73, "ωB97M-V": 0.9, "r²SCAN+rVV10 in VASP": 0.89}, "agreement": "The slab's 5 methods with dispersion agree on the sign, and span 0.17 eV, or 20% of r²SCAN+rVV10's value."}], "states": [{"state": "the path's start", "is": "a minimum", "energy_eV": 0.0, "lengths_Å": {"H99–O126": 2.05, "O83–H99": 0.97, "O126–Al72": 1.79}}, {"state": "the saddle", "is": "a saddle", "energy_eV": 0.31, "lengths_Å": {"H99–O126": 1.23, "O83–H99": 1.2, "O126–Al72": 1.93}, "angles_deg": {"O83–H99–O126": 139, "Al72–O126–H99": 72}, "imaginary_wavenumber_per_cm": 829, "bonded_neighbours_Å": {"Al72": "O57 1.85, O80 1.86, O75 1.87, O83 1.87, O126 1.93, H99 1.94", "O83": "H99 1.20, Al81 1.79, Al72 1.87", "H99": "O83 1.20, O126 1.23, Al72 1.94", "O126": "H99 1.23, C125 1.43, Al72 1.93"}, "bader_charges_e": {"Al72": 2.59, "O83": -1.59, "H99": 0.61, "O126": -1.31}, "gap_eV": {"r²SCAN+rVV10": 4.0, "HSE06-D3(BJ)": 5.04}, "dipole_e_Å": 0.13, "other_bonds_since_the_reactants": "O73–Al81 parted"}, {"state": "the path's end", "is": "a minimum", "energy_eV": 0.05, "lengths_Å": {"H99–O126": 0.97, "O83–H99": 2.35, "O126–Al72": 2.11}, "bonded_neighbours_Å": {"Al72": "O83 1.75, O75 1.86, O57 1.86, O80 1.88, O126 2.11", "O83": "Al81 1.74, Al72 1.75", "H99": "O126 0.97", "O126": "H99 0.97, C125 1.46, Al72 2.11"}, "bader_charges_e": {"Al72": 2.59, "O83": -1.69, "H99": 0.59, "O126": -1.18}, "gap_eV": {"r²SCAN+rVV10": 4.12, "HSE06-D3(BJ)": 5.18}, "dipole_e_Å": 0.34, "other_bonds_since_the_reactants": "O73–Al81 parted"}, {"state": "the surface after the step", "is": "a minimum", "bonded_neighbours_Å": {"Al72": "O83 1.71, O57 1.79, O75 1.84, O80 1.85", "O83": "Al72 1.71, Al81 1.75"}, "bader_charges_e": {"Al72": 2.57, "O83": -1.69}, "gap_eV": {"r²SCAN+rVV10": 3.9, "HSE06-D3(BJ)": 4.95}, "band_edges_from_the_vacuum_eV": {"r²SCAN+rVV10": {"highest_filled": -5.6, "lowest_empty": -1.7}, "HSE06-D3(BJ)": {"highest_filled": -6.4, "lowest_empty": -1.46}}, "dipole_e_Å": 0.04, "other_bonds_since_the_reactants": "O73–Al81 parted"}, {"state": "the leaving gas", "is": "a molecule of C₂H₆O", "lengths_Å": {"H99–O126": 0.96}, "bonded_neighbours_Å": {"H99": "O126 0.96", "O126": "H99 0.96, C125 1.43"}, "bader_charges_e": {"H99": 0.56, "O126": -1.11}, "homo_lumo_gap_eV": {"r²SCAN+rVV10": 6.35, "HSE06-D3(BJ)": 6.97}}], "vibrations_at_its_top": {"method": "r²SCAN+rVV10, harmonic, with imaginary wavenumbers written as negative", "moving_atoms": "C2H6AlO2", "zero_point_energy_less_the_reactants_eV": -0.1, "wavenumbers_per_cm": [3104, 3095, 3043, 3020, 2967, 1849, 1516, 1487, 1474, 1411, 1386, 1332, 1292, 1161, 1114, 1076, 921, 811, 775, 615, 563, 463, 425, 372, 322, 272, 219, 201, 164, 121, 67, 49, -799]}, "positions_Å": {"the saddle": "O57 2.75 8.54 13.02; Al72 2.83 8.37 14.86; O75 3.51 6.63 14.88; O80 1.03 8.07 15.24; Al81 5.09 10.85 14.20; O83 3.70 10.02 14.96; H99 3.55 9.68 16.10; C124 4.11 8.60 18.94; C125 4.22 8.16 17.50; O126 3.14 8.71 16.73; H127 3.18 8.25 19.39; H128 4.14 9.69 19.02; H129 4.95 8.20 19.53; H130 5.18 8.47 17.07; H131 4.17 7.07 17.43", "the surface after the step": "O57 2.78 8.56 12.89; Al72 2.85 8.40 14.67; O75 3.52 6.70 14.88; O80 1.12 8.14 15.31; Al81 4.95 10.76 14.38; O83 3.68 9.82 15.12"}}], "other_sorts_that_were_searched": [{"sort": "loss of an alkene", "equation": "C₂H₅O* → C₂H₄ + O* + H*", "outcome": "The potential ranked it behind those above, so DFT didn't follow it."}], "rates": {"about": "Rates are by transition-state theory, from each named method's energies on r²SCAN+rVV10's structures, with a value for each temperature. The spread is the range of the methods' logarithms. rev-vdW-DF2 and optB88-vdW are close kin, so their agreement shows little. Gases are ideal, with their translation, rigid rotation, symmetry number and spin. Calculated vibrations are r²SCAN+rVV10's harmonic ones, of the whole molecule and of the surface's light atoms that it engages. A small imaginary one counts as real, and any under 50 cm⁻¹ is raised to that. Every site is taken to cover 0.2 nm², to match the calculated one, to ignore its neighbours and to trap each molecule that strikes it while it's empty. Desorption follows from that by detailed balance. “At once” marks a constant over kT/h, about 10¹³ s⁻¹, where this theory fails and no spread is given. A reaction's rate is how fast an unreacted site is converted for good, if that were its only reaction. A layer's group that leaves as a molecule counts as lost only once it's in the gas. Tunnelling, other conformers and a weakly bound molecule's free gliding are left out, so the spread isn't the whole error. These are single steps on an ideal face, and not rates of growth.", "celsius": [150, 250, 350, 450], "reactions": [{"equation": "C₂H₅O* + H* → EtOH", "vibrations": "calculated", "over_its_transition_state": {"log10_prefactor_per_second_at_250_C": 12.8, "arrhenius_activation_energy_eV_at_250_C": {"r²SCAN+rVV10": 0.22, "rev-vdW-DF2": 0.16, "optB88-vdW": 0.18, "HSE06-D3(BJ)": 0.26, "ωB97M-V": 0.3}, "log10_rate_constant_per_second": {"r²SCAN+rVV10": [10.2, 10.7, 11.1, 11.3], "rev-vdW-DF2": [11.0, 11.3, 11.6, 11.7], "optB88-vdW": [10.7, 11.1, 11.4, 11.6], "HSE06-D3(BJ)": [9.8, 10.4, 10.8, 11.1], "ωB97M-V": [9.3, 10.0, 10.4, 10.8], "spread": [1.7, 1.3, 1.2, 0.9]}}, "log10_reverse_rate_constant_per_second": {"r²SCAN+rVV10": [11.0, 11.3, 11.5, 11.6], "rev-vdW-DF2": [11.4, 11.6, 11.8, 11.9], "optB88-vdW": [10.8, 11.2, 11.4, 11.6], "HSE06-D3(BJ)": [11.6, 11.7, 11.9, 12.0], "ωB97M-V": [9.5, 10.1, 10.5, 10.8], "spread": [2.1, 1.6, 1.4, 1.2]}, "desorption_of_its_by_product": {"log10_prefactor_per_second_at_250_C": 16.9, "arrhenius_activation_energy_eV_at_250_C": {"r²SCAN+rVV10": 0.74, "rev-vdW-DF2": 0.6, "optB88-vdW": 0.75, "HSE06-D3(BJ)": 0.68, "ωB97M-V": 0.77}, "log10_rate_constant_per_second": {"r²SCAN+rVV10": [8.1, 9.8, 10.9, 11.7], "rev-vdW-DF2": [9.7, 11.1, 12.0, 12.7], "optB88-vdW": [7.9, 9.7, 10.8, 11.6], "HSE06-D3(BJ)": [8.8, 10.4, 11.4, 12.2], "ωB97M-V": [7.7, 9.5, 10.7, 11.5], "spread": [2.0, 1.6, 1.3, 1.2]}}, "log10_rate_per_site_per_second": {"r²SCAN+rVV10": [7.3, 9.1, 10.3, 11.0], "rev-vdW-DF2": [9.2, 10.6, 11.3, 11.6], "optB88-vdW": [7.6, 9.3, 10.5, 11.1], "HSE06-D3(BJ)": [7.1, 9.0, 10.2, 10.8], "ωB97M-V": [7.3, 9.1, 10.1, 10.6], "spread": [2.1, 1.6, 1.2, 1.0]}}]}, "notes_on_the_results": {"doubts": ["The step C₂H₅O* + H* → EtOH uses up a cell's 2 remaining acidic H, so by itself it can take at most 2 of its 6 molecules, and only thins the layer.", "The layer is crowded, in that its weakest molecule gains 0.3 eV less than a lone one in r²SCAN+rVV10. Any one molecule's loss can relieve that, so a fast loss may only thin the layer."]}, "run_times": ["r²SCAN+rVV10 relaxation in our DFT code, with the learned potential PET-MAD choosing the steps, 2 runs (138 to 147 atoms): 68 to 72 s each on 16 vCPUs (AMD EPYC).", "r²SCAN+rVV10 single point in our DFT code, with a search for lower electronic states, 6 runs (138 to 147 atoms): 48 to 68 s each on 16 vCPUs (AMD EPYC).", "search for the step's paths with the learned potential PET-MAD and D3(BJ), 2 runs (147 atoms): 4,365 to 8,527 s each on 32 vCPUs (AMD EPYC).", "r²SCAN+rVV10 search for saddles and their ends in our DFT code, with the learned potential PET-MAD choosing the steps (147 atoms): 549 s on 16 vCPUs (AMD EPYC).", "r²SCAN+rVV10 relaxation of a molecule in our DFT code, with the learned potential PET-MAD choosing the steps (9 atoms): 44 s on 8 vCPUs (Intel Xeon).", "r²SCAN+rVV10 single point of a molecule in our DFT code, with a search for lower electronic states (9 atoms): 50 s on 8 vCPUs (Intel Xeon).", "rev-vdW-DF2 single point of a molecule in our DFT code, with a search for lower electronic states (9 atoms): 31 s on 8 vCPUs (AMD EPYC).", "optB88-vdW single point of a molecule in our DFT code, with a search for lower electronic states (9 atoms): 27 s on 8 vCPUs (AMD EPYC).", "HSE06-D3(BJ) single point of a molecule in our DFT code, with a search for lower electronic states (9 atoms): 37 s on 8 vCPUs (Intel Xeon).", "ωB97M-V single point of a molecule in our DFT code, with a search for lower electronic states (9 atoms): 124 s on 8 vCPUs (Intel Xeon).", "rev-vdW-DF2 single point in our DFT code, with a search for lower electronic states (147 atoms): 48 s on 16 vCPUs (AMD EPYC).", "optB88-vdW single point in our DFT code, with a search for lower electronic states (147 atoms): 43 s on 16 vCPUs (AMD EPYC).", "HSE06-D3(BJ) single point in our DFT code, with a search for lower electronic states (147 atoms): 19 s on one H200.", "ωB97M-V single point in our DFT code, with a search for lower electronic states (147 atoms): 25 s on one H200.", "rev-vdW-DF2 single points on 3 structures in our DFT code, with a search for lower electronic states (147 atoms): 116 s on 16 vCPUs (AMD EPYC).", "optB88-vdW single points on 3 structures in our DFT code, with a search for lower electronic states (147 atoms): 144 s on 16 vCPUs (AMD EPYC).", "HSE06-D3(BJ) single points on 3 structures in our DFT code, with a search for lower electronic states (147 atoms): 35 s on one H200.", "ωB97M-V single points on 3 structures in our DFT code, with a search for lower electronic states (147 atoms): 66 s on one H200.", "r²SCAN+rVV10 force constants by finite differences in our DFT code, 5 runs (138 to 147 atoms): 81 to 1,541 s each on 16 vCPUs (AMD EPYC, Intel Xeon).", "r²SCAN+rVV10 force constants by finite differences in our DFT code (9 atoms): 166 s on 8 vCPUs (AMD EPYC)."]}